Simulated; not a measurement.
{"formula": "Pd8CuGa2", "space_group": "Immm", "property": "orbital make-up of the electronic states", "method": {"name": "r²SCAN, with Löwdin's projections of the states", "program": "our DFT code", "known_error": "In our tests on 61 crystals, our DFT code and VASP agreed within 0.05 eV on a centre and 1 point on a share nine times in ten, but another choice of orbitals often changes a share by 10 to 60% of itself, and typically moves a centre by 0.1 eV, or by 0.3 for an early metal's d and 0.7 for a metal's p."}, "notes": ["Our DFT code projects the states on free atoms' orbitals, made orthogonal by Löwdin's method, and our own script averages over energy, so counts and shares are approximate.", "A shell's centre is the mean energy of the middle 80% of its filled states, over all its element's atoms, and its marks are the means around their 10% and 90% points. Its count includes its share of the bonds, so a formally empty shell has one too.", "Energies are from the Fermi level, and states are counted down to −12 eV, or −17 for Ga 4s and Ga 4p. A shell may have gaps between its marks, so its centre is a mean and needn't be a level. Weight in a distant band can pull a mark far out, and the centre too.", "Densities of states are of both spins, and are converged to about 5%, except beside narrow peaks and in dips. Those at the Fermi level are averaged over about 0.1 eV, so beside a steep edge they take in its tail.", "The rest of the states lies in shells that aren't named, such as most elements' outer s, or in no orbital, as between the atoms. Most metals' empty p shells aren't projected on, so their neighbours' counts and shares take in part of that weight."], "values": {"filled_shells": {"Pd 4d": {"electrons_per_atom": 9.3, "centre_eV": -2.59, "lower_mark_eV": -4.6, "upper_mark_eV": -0.7}, "Cu 3d": {"electrons_per_atom": 9.7, "centre_eV": -2.11, "lower_mark_eV": -3.7, "upper_mark_eV": -0.9}, "Ga 4s": {"electrons_per_atom": 1.1, "centre_eV": -7.05, "lower_mark_eV": -8.4, "upper_mark_eV": -1.8}, "Ga 4p": {"electrons_per_atom": 2.0, "centre_eV": -3.76, "lower_mark_eV": -5.4, "upper_mark_eV": -1.0}}, "states_at_the_fermi_level_per_eV_per_atom": 0.54, "mean_states_per_eV_per_atom_in_ranges_from_the_fermi_level": {"−1.5 to 0 eV": 1.45, "−0.3 to 0 eV": 0.75, "0 to 0.3 eV": 0.37, "0 to 1.5 eV": 0.29}, "shares_at_the_fermi_level_percent": {"Pd 4d": 69, "Ga 4p": 11, "Cu 3d": 5, "Ga 4s": 3, "the rest": 12}, "states_at_the_fermi_level_per_eV_per_atom_of_its_element": {"Pd 4d": 0.51, "Cu 3d": 0.27, "Ga 4s": 0.095, "Ga 4p": 0.33}}, "structure": {"cell": {"a": 4.053, "b": 6.939, "c": 11.562}, "sites": [["Pd", "4g", 0, 0.307, 0], ["Pd", "4i", 0, 0, 0.1439], ["Pd", "8l", 0, 0.2215, 0.3412], ["Cu", "2b", 0, 0.5, 0.5], ["Ga", "4j", 0.5, 0, 0.3052]], "relaxed_in": "r²SCAN", "starting_structure": "a calculated one from the Alexandria database"}, "ground_state": {"method": "r²SCAN", "program": "our DFT code", "energy_above_hull_meV_per_atom": 43, "magnetic_order": "none"}, "notes_on_the_results": {"notes": ["Within 1.5 eV of the Fermi level the density of states, per eV and atom and averaged over about 0.1 eV, is highest (1.99) at the lower end of that range. Within 1.5 eV of the Fermi level it is lowest (0.24) at +1.35 eV."]}, "run_times": {"this_property": ["Our DFT code, r²SCAN single point with density of states (11 atoms, 9×9×9 k-mesh, 17×17×17 k-mesh for the density of states): 2.0 min on 16 vCPUs (Intel Xeon)."]}}